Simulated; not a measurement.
{"formula": "Fe2MnSb", "space_group": "Fm-3m", "property": "magnetocrystalline anisotropy and orbital moments", "method": {"name": "r²SCAN with spin–orbit coupling, in the projected form, by second variation, summed by tetrahedra, without the spins' canting", "program": "dft", "known_error": "On 20 ferromagnetic metals in our tests, given their measured structures and orders, it had the measured easy direction for 16 and the anisotropy constant within a factor of two for 10, but another order can reverse its sign. r²SCAN has no unique form for spins that can tilt. On 60 random magnets with small cells, in the DFT code but with smearing, older PAW data and coarser k-meshes, the spin–orbit part in its multicollinear form, which we trust less, differed from the projected form's by a median of 21%, and had the other sign for 6."}, "notes": ["The anisotropy is for 0 K, and includes the dipolar energy. We haven't tested the orbital moments against measurements.", "The remaining notes are on the crystal's structure and ground state.", "r²SCAN puts the magnetic metals Cr, Fe and Co too low in energy beside many of their compounds, so one that has been made can seem unstable, most of all where that element is among its competing phases.", "A non-collinear magnetic order, of which none was calculated, may be lower.", "r²SCAN can give a metal moments that are too large, or that the real one lacks, and can choose the wrong order."], "caution": "The crystal's structure or ground state is in some doubt; see the notes after the results.", "structure": {"cell": {"a": 6.064}, "sites": [["Fe", "8c", 0.25, 0.25, 0.25], ["Mn", "4a", 0, 0, 0], ["Sb", "4b", 0.5, 0.5, 0.5]], "relaxed_in": "r²SCAN", "starting_structure": "a calculated one from the Alexandria database"}, "values": {"anisotropy_constant_MJ_per_m3": 1.1, "anisotropy_energy_meV_per_magnetic_atom": 0.13, "easy_axis": "c", "direction_is_clear_of_the_k_point_error": true, "orbital_moments_μB": {"spins along c": {"Fe": 0.069, "Mn": 0.026}, "spins along a": {"Fe": 0.065, "Mn": 0.02}}}, "ground_state": {"method": "r²SCAN", "program": "dft", "energy_above_hull_meV_per_atom": 282, "magnetic_order": "antiferromagnetic"}, "notes_on_the_results": {"notes": ["In the calculated order, spins are opposed in half of the Fe–Mn pairs at 2.63 Å and in 1/3 of the Fe–Fe pairs at 3.03 Å. The real crystal's pattern can be another.", "Spin–orbit coupling is added to the collinear state by second variation. In r²SCAN the spin moments within atomic spheres are Fe ±2.18, Mn ±3.44 μB. The magnetic atoms are taken to be those of Fe and Mn.", "The easy axis is c. Spins at right angles to it, along a, cost 0.127 meV per magnetic atom more, so K = 1.10 MJ/m³, to within about 0.03 from the k-points and how they are summed. The order has less symmetry than the crystal, and this is for the domain whose spins are reversed by the shortest step along [011] and kept by that along [110].", "In meV per magnetic atom, the energy along a less that along c is made of +0.185 from spin–orbit coupling in second variation with smearing, −0.002 from removing the smearing and −0.056 from the dipolar fields between the atoms (without a sample's shape). Half the change in each element's spin–orbit energy is Fe +0.108, Mn +0.004, Sb +0.068. That splits what two elements cause together equally between them, and would add up to the first part if second order were exact.", "Orbital moments are means over a site's atoms, projected on orthogonalised (Löwdin) atomic orbitals, in second variation, and positive where parallel to the atom's spin.", "The dipolar part is summed over the spin density of the run without spin–orbit coupling. It leaves out each atom's field on itself, taking an atom to be all the points that lie nearest to it. With touching spheres as the atoms, it would be −0.054 meV per magnetic atom, in place of −0.056.", "In its projected form, r²SCAN sees the spin density only along the direction that is being tested, so a tilt of the spins away from that direction has no exchange field. Symmetry lets the spins cant when they lie along some of these directions. The projected form leaves out the energy of that canting, which can exceed the whole anisotropy, and reverse its sign.", "The finest k-mesh has 3,456 points. The directions' energies are summed on it by tetrahedra, which have no smearing but converge more slowly with the k-mesh. The density, the spin and orbital moments and the elements' shares have a Gaussian smearing of 0.1 eV. The PAW data and the cutoff, of 561 eV, are the defaults of the DFT code.", "The remaining notes are on the crystal's structure and ground state.", "In its magnetic order, a distortion strains the crystal by up to 1.3% and shifts atoms by up to 0.07 Å, which is averaged out in the structure that is given."]}, "run_times": {"this_property": ["r²SCAN single point (8 atoms, 432 k-points, spin-polarised): 29 s on 4 vCPUs (Intel Xeon).", "NumPy and SciPy, dipolar sum over the spin density: 4 s on 4 vCPUs (Intel Xeon).", "r²SCAN single point with force-theorem magnetic anisotropy, continued from the converged state (8 atoms, 432 k-points, 3,456-point k-mesh for the non-self-consistent bands, spin-polarised): 4.8 min on 4 vCPUs (Intel Xeon).", "Together these used 21 vCPU-minutes."]}}